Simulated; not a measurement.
{"formula": "C4H6N4O8", "space_group": "P-1", "property": "electric field gradients and quadrupole couplings", "method": {"name": "r²SCAN+rVV10", "program": "dft", "known_error": "In our tests on 74 crystals, 83 quadrupole couplings of various elements lay typically 10% from the measured ones, and within 25% four times in five, though small ones can be far off."}, "notes": ["The gradients are for atoms at rest. Vzz is the tensor's principal value of largest size. A coupling is the size of eQVzz/h, for the isotope's tabulated quadrupole moment Q (Stone, IAEA, INDC(NDS)-0833, 2021). A site's number counts its element's sites in the structure's order.", "Our tests had no ²H, and no ¹⁴N in a molecule. Where water or a CH₃, NH₃ or NH₄ group turns, a measured coupling is an average, and can be far smaller.", "The remaining notes are on the crystal's structure and ground state.", "In a crystal of molecules, the gap in r²SCAN+rVV10 was typically 35 to 45% narrower than by G₀W₀ in our tests."], "structure": {"cell": {"a": 5.889, "b": 7.085, "c": 11.239, "alpha": 77.47, "beta": 77.4, "gamma": 70.22}, "sites": [["C", "2i", 0.0291, 0.0929, 0.1613], ["C", "2i", 0.0774, 0.6604, 0.6247], ["C", "2i", 0.2226, 0.8075, 0.7742], ["C", "2i", 0.2406, 0.6201, 0.7195], ["H", "2i", 0.027, 0.9626, 0.126], ["H", "2i", 0.0869, 0.1991, 0.0848], ["H", "2i", 0.1104, 0.261, 0.3399], ["H", "2i", 0.0863, 0.516, 0.6021], ["H", "2i", 0.1405, 0.7525, 0.542], ["H", "2i", 0.1572, 0.0409, 0.2268], ["O", "2i", 0.1158, 0.3282, 0.8023], ["O", "2i", 0.1479, 0.0588, 0.599], ["O", "2i", 0.2276, 0.4598, 0.9277], ["O", "2i", 0.3642, 0.8537, 0.9432], ["O", "2i", 0.3868, 0.3655, 0.1701], ["O", "2i", 0.3933, 0.6565, 0.3082], ["O", "2i", 0.4205, 0.37, 0.4308], ["O", "2i", 0.4873, 1.003, 0.6647], ["N", "2i", 0.188, 0.4537, 0.8272], ["N", "2i", 0.2964, 0.9715, 0.6674], ["N", "2i", 0.4172, 0.7586, 0.8588], ["N", "2i", 0.5046, 0.5193, 0.6563]], "relaxed_in": "r²SCAN+rVV10", "starting_structure": "a measured one from the Crystallography Open Database"}, "values": {"sites": {"C1": {"Vzz_1e21_V_per_m2": 2.4, "asymmetry": 0.08}, "C2": {"Vzz_1e21_V_per_m2": 2.46, "asymmetry": 0.06}, "C3": {"Vzz_1e21_V_per_m2": -3.32, "asymmetry": 0.65}, "C4": {"Vzz_1e21_V_per_m2": -3.42, "asymmetry": 0.64}, "H1": {"Vzz_1e21_V_per_m2": 2.76, "asymmetry": 0.06, "isotope": "2H", "quadrupole_coupling_size_MHz": 0.191, "highest_NQR_line_MHz": 0.146}, "H2": {"Vzz_1e21_V_per_m2": 2.71, "asymmetry": 0.06, "isotope": "2H", "quadrupole_coupling_size_MHz": 0.187, "highest_NQR_line_MHz": 0.143}, "H3": {"Vzz_1e21_V_per_m2": 2.79, "asymmetry": 0.06, "isotope": "2H", "quadrupole_coupling_size_MHz": 0.193, "highest_NQR_line_MHz": 0.147}, "H4": {"Vzz_1e21_V_per_m2": 2.75, "asymmetry": 0.06, "isotope": "2H", "quadrupole_coupling_size_MHz": 0.19, "highest_NQR_line_MHz": 0.146}, "H5": {"Vzz_1e21_V_per_m2": 2.77, "asymmetry": 0.05, "isotope": "2H", "quadrupole_coupling_size_MHz": 0.192, "highest_NQR_line_MHz": 0.146}, "H6": {"Vzz_1e21_V_per_m2": 2.78, "asymmetry": 0.05, "isotope": "2H", "quadrupole_coupling_size_MHz": 0.192, "highest_NQR_line_MHz": 0.146}, "O1": {"Vzz_1e21_V_per_m2": -22.1, "asymmetry": 0.57, "isotope": "17O", "quadrupole_coupling_size_MHz": 13.7, "highest_NQR_line_MHz": 3.88}, "O2": {"Vzz_1e21_V_per_m2": -21.8, "asymmetry": 0.59, "isotope": "17O", "quadrupole_coupling_size_MHz": 13.5, "highest_NQR_line_MHz": 3.82}, "O3": {"Vzz_1e21_V_per_m2": -22.2, "asymmetry": 0.56, "isotope": "17O", "quadrupole_coupling_size_MHz": 13.8, "highest_NQR_line_MHz": 3.92}, "O4": {"Vzz_1e21_V_per_m2": -22.8, "asymmetry": 0.49, "isotope": "17O", "quadrupole_coupling_size_MHz": 14.1, "highest_NQR_line_MHz": 4.06}, "O5": {"Vzz_1e21_V_per_m2": -21.7, "asymmetry": 0.64, "isotope": "17O", "quadrupole_coupling_size_MHz": 13.4, "highest_NQR_line_MHz": 3.77}, "O6": {"Vzz_1e21_V_per_m2": -22.1, "asymmetry": 0.55, "isotope": "17O", "quadrupole_coupling_size_MHz": 13.7, "highest_NQR_line_MHz": 3.9}, "O7": {"Vzz_1e21_V_per_m2": -21.1, "asymmetry": 0.68, "isotope": "17O", "quadrupole_coupling_size_MHz": 13.1, "highest_NQR_line_MHz": 3.65}, "O8": {"Vzz_1e21_V_per_m2": -22.0, "asymmetry": 0.59, "isotope": "17O", "quadrupole_coupling_size_MHz": 13.6, "highest_NQR_line_MHz": 3.86}, "N1": {"Vzz_1e21_V_per_m2": -1.7, "asymmetry": 0.29, "Vzz_axis": "at 62° to its shortest bond (to O)", "isotope": "14N", "quadrupole_coupling_size_MHz": 0.841, "highest_NQR_line_MHz": 0.691}, "N2": {"Vzz_1e21_V_per_m2": -1.53, "asymmetry": 0.13, "Vzz_axis": "at 62° to its shortest bond (to O)", "isotope": "14N", "quadrupole_coupling_size_MHz": 0.754, "highest_NQR_line_MHz": 0.59}, "N3": {"Vzz_1e21_V_per_m2": -1.79, "asymmetry": 0.11, "Vzz_axis": "at 62° to its shortest bond (to O)", "isotope": "14N", "quadrupole_coupling_size_MHz": 0.883, "highest_NQR_line_MHz": 0.687}, "N4": {"Vzz_1e21_V_per_m2": -1.76, "asymmetry": 0.08, "Vzz_axis": "at 63° to its shortest bond (to O)", "isotope": "14N", "quadrupole_coupling_size_MHz": 0.867, "highest_NQR_line_MHz": 0.667}}}, "ground_state": {"method": "r²SCAN+rVV10", "program": "dft", "energy_above_hull_meV_per_atom": 759, "magnetic_order": "none"}, "notes_on_the_results": {"notes": ["By Löwdin's projections, N1's p orbital along the axis of Vzz holds 1.13 electrons, and the two across it 1.05 each on average; N3's p orbital along the axis of Vzz holds 1.13 electrons, and the two across it 1.05 each on average; N4's p orbital along the axis of Vzz holds 1.13 electrons, and the two across it 1.05 each on average. These counts move charge from anions to cations, so they compare only between sites with like neighbours, and to about 0.03 electron. In our tests an imbalance of under 0.2 electron followed the gradient poorly.", "The remaining notes are on the crystal's structure and ground state.", "Its volume ends 8% smaller than in the measured structure from which it began. The calculation leaves out thermal and zero-point expansion."]}, "run_times": {"this_property": ["r²SCAN+rVV10 single point with electric field gradients (44 atoms, 112 k-points): 40 s on 16 vCPUs (Intel Xeon).", "r²SCAN+rVV10 single point (44 atoms, 112 k-points): 45 s on 16 vCPUs (Intel Xeon).", "Together these used 23 vCPU-minutes."]}}